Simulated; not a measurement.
{"property": "how strain changes a hop's barrier", "host": "3C-SiC", "formula": "SiC", "defect": "an interstitial He", "symbol": "He_i", "method": "Plane-wave PAW DFT, in a supercell of 256 sites with one k-point away from Γ, Gaussian smearing of 0.01 eV and no symmetry, at 0 K and without vibrations, dispersion or spin–orbit coupling. The starts are the lowest form and the highest saddle of the lowest path for long-range travel that a search with elastic bands had found in r²SCAN, without strain and with an older build. r²SCAN relaxed the atoms to 0.005 eV/Å without strain, and to 0.01 at each strain of the series. The saddle, to twice those forces, came from a minimum-mode search that tested its curvature and order once but not its ends, and was mostly followed by relaxations across that mode and our own Newton steps along it. HSE06 and PBEsol each moved the atoms again, without strain. Each method has its own lattice and elastic constants, and its cutoff's middle is 450 eV in r²SCAN, 390 eV in HSE06 and 390 eV in PBEsol. Each relaxed cell was searched for lower electronic states. A strained one starts from the unstrained structure and magnetic order, so another form may come lower under strain. Dipoles come from the stress less the perfect supercell's, averaged over the defect's own symmetry.", "known_error": "This kind missed its check against measurements. The main methods missed five measured migration volumes, all small, by 93% of their mean size on average. Only one was in a host with a gap, germanium, where r²SCAN has the right sign but over twice the size. No saddle's anisotropy was checked. A migration volume can depend on the supercell's size, mostly in oxides and Ge. In r²SCAN a larger supercell changed 13 of 77 migration volumes by over 10% and 0.5 Å³, with a median of 19% among those. Ten of them were among the 32 in oxides, and two among the five in Ge.", "definitions": "Strain and stress are positive in tension. The conventional cell's a lies along x and its b in the plane of x and y, and tensors are listed as xx, yy, zz, yz, xz and xy. The elastic dipole is minus the formation energy's slope in the strain, with the atoms' chemical potentials fixed. The relaxation volume is that energy's slope in the pressure, where 1 Å³ is 6.24 meV/GPa. It's the crystal's change of volume at a fixed number of sites. An atom's listed neighbours are only its nearest, and may leave out bonds that are over about a tenth longer. The barrier is the saddle's energy over the lowest form's, which needn't lie beside it, and leaves out the defect's formation. The migration dipole is the saddle's less the mean over the lowest form's orientations, and a positive migration volume means that pressure raises the barrier. Under biaxial strain the crystal is a film on the named plane with a free face, and under uniaxial stress a bar along the named direction with free sides, both by linear elasticity. Slopes are for the printed orientation under each equivalent plane or direction. The series takes at each sign the one that lowers the energy most, as if the defect could turn, and does so for the form and the saddle separately, so it gives the easiest copy of this hop, which needn't be enough for long-range travel. The barrier's slopes hold only while a strain splits the lowest form's orientations by less than kT.", "notes": ["This charge needn't be the stable one at a given Fermi level."], "host_crystal": {"space_group": "F-43m", "a_b_c_Å": {"r²SCAN": [4.357, 4.357, 4.357], "HSE06": [4.349, 4.349, 4.349], "PBEsol": [4.356, 4.356, 4.356]}, "volume_per_atom_Å3": {"r²SCAN": 10.34, "HSE06": 10.28, "PBEsol": 10.33}, "bulk_modulus_GPa": {"r²SCAN": 226, "HSE06": 232, "PBEsol": 221}, "elastic_constants_in_r²SCAN_GPa": {"C11": 413, "C12": 133, "C44": 260}, "band_gap_eV": {"r²SCAN": 1.72, "HSE06": 2.22, "PBEsol": 1.24}, "gap_under_pressure_meV_per_GPa": {"r²SCAN": -2.8, "HSE06": -2.6, "PBEsol": -4.0}}, "lowest_form": {"charge": 0, "net_spin_μB": 0, "structure_in_r²SCAN": {"point_group_within_0.04_Å": "-43m", "in_words": "One He lies between the sites, with 4 Si at 1.94 to 1.95 Å and 6 C at 2.20 Å.", "nearest_atoms_Å": ["He 0.00 0.00 0.00", "Si -1.12 -1.12 1.12", "Si 1.12 1.12 1.12", "Si 1.12 -1.12 -1.12", "Si -1.12 1.12 -1.12", "C 0.00 0.00 2.20", "C 0.00 0.00 -2.20", "C 0.00 -2.20 0.00", "C 2.20 0.00 0.00", "C -2.20 0.00 0.00", "C 0.00 2.20 0.00"]}, "Bader_charges_and_volumes_in_r²SCAN": "He -0.12 e and 3.5 Å³; the perfect host's C -2.89 e and 16.4 Å³; the perfect host's Si +2.89 e and 4.2 Å³", "elastic_dipole_eV": {"r²SCAN": [5.5, 5.5, 5.5, 0.0, 0.0, 0.0], "HSE06": [5.4, 5.4, 5.4, 0.0, 0.0, 0.0], "PBEsol": [5.2, 5.2, 5.2, 0.0, 0.0, 0.0]}, "relaxation_volume_Å3": {"r²SCAN": 3.9, "HSE06": 3.8, "PBEsol": 3.7}}, "saddle": {"charge": 0, "net_spin_μB": 0, "structure_in_r²SCAN": {"point_group_within_0.04_Å": "3m", "in_words": "One He lies between the sites, with 3 C at 1.88 Å and 3 Si at 1.91 Å.", "nearest_atoms_Å": ["He 0.00 0.00 0.00", "C 0.66 0.66 -1.64", "C 0.66 -1.64 0.66", "C -1.64 0.66 0.66", "Si -0.51 -0.51 1.77", "Si 1.77 -0.51 -0.51", "Si -0.51 1.77 -0.51"]}, "Bader_charges_and_volumes_in_r²SCAN": "He -0.12 e and 3.5 Å³", "elastic_dipole_eV": {"r²SCAN": [8.1, 8.1, 8.1, -4.4, -4.4, -4.4], "HSE06": [8.0, 8.0, 8.0, -4.3, -4.3, -4.3], "PBEsol": [7.7, 7.7, 7.7, -4.2, -4.2, -4.2]}, "relaxation_volume_Å3": {"r²SCAN": 5.7, "HSE06": 5.5, "PBEsol": 5.5}}, "hop": {"largest_moves_between_its_ends": "He by (-1.1, -1.1, -1.1) Å", "barrier_eV": {"r²SCAN": 1.56, "HSE06": 1.57, "PBEsol": 1.49}, "migration_dipole_eV": {"r²SCAN": [2.6, 2.6, 2.6, -4.4, -4.4, -4.4], "HSE06": [2.6, 2.6, 2.6, -4.3, -4.3, -4.3], "PBEsol": [2.5, 2.5, 2.5, -4.2, -4.2, -4.2]}, "migration_volume_Å3": {"r²SCAN": 1.8, "HSE06": 1.8, "PBEsol": 1.8}, "slopes_of_the_barrier": {"meV_per_%_of_biaxial_strain": {"(0 0 1), (0 1 0), (1 0 0)": {"r²SCAN": -35, "HSE06": -35, "PBEsol": -32}}, "meV_per_%_of_strain_under_uniaxial_stress": {"[1 1 0], [0 1 1], [1 0 1]": {"r²SCAN": 23, "HSE06": 23, "PBEsol": 22}, "[1 -1 0], [1 0 -1], [0 1 -1]": {"r²SCAN": -60, "HSE06": -59, "PBEsol": -56}}}, "classical_rates_with_an_assumed_prefactor_of_1e13_per_s": {"at_400_°C": {"log10_of_hops_per_s": {"r²SCAN": 1.3, "HSE06": 1.2, "PBEsol": 1.9}, "factor_at_1_GPa_of_pressure": {"r²SCAN": 0.82, "HSE06": 0.82, "PBEsol": 0.82}, "range_of_the_methods_in_decades": 0.7}, "at_1000_°C": {"log10_of_hops_per_s": {"r²SCAN": 6.8, "HSE06": 6.8, "PBEsol": 7.1}, "factor_at_1_GPa_of_pressure": {"r²SCAN": 0.9, "HSE06": 0.9, "PBEsol": 0.9}, "range_of_the_methods_in_decades": 0.4}}}, "agreement_of_the_methods": "Each of the defect's volumes and slopes has 3 methods. Of the 6 that aren't close to zero, they agree on every sign, and their range is a median 4% of the largest size.", "series_in_r²SCAN": {"hydrostatic_pressure": {"volume_change_%": [-1.5, 0.0, 1.5], "pressure_GPa": [3.5, 0.0, -3.29], "lowest_form": {"change_in_formation_energy_meV": [83, 0, -81], "mean_distance_from_He_to_its_4_nearest_Si_Å": [1.935, 1.945, 1.954]}, "saddle": {"change_in_formation_energy_meV": [123, 0, -120], "mean_distance_from_He_to_its_3_nearest_C_Å": [1.875, 1.884, 1.893]}, "barrier_eV": [1.603, 1.563, 1.525]}, "biaxial_strain_on_(0 0 1)_unless_another_is_named": {"strain_%": [-2.0, -1.0, 0.0, 1.0, 2.0], "stress_GPa": [-9.86, -4.76, 0.0, 4.44, 8.59], "volume_change_per_unit_strain": 1.35, "lowest_form": {"change_in_formation_energy_meV": [162, 78, 0, -71, -136], "mean_distance_from_He_to_its_4_nearest_Si_Å": [1.927, 1.936, 1.945, 1.953, 1.963]}, "saddle": {"change_in_formation_energy_meV": [222, 110, 0, -109, -217], "mean_distance_from_He_to_its_3_nearest_C_Å": [1.867, 1.876, 1.884, 1.893, 1.902]}, "barrier_eV": [1.622, 1.596, 1.563, 1.525, 1.482]}, "uniaxial_stress_along_[1 1 0]_unless_another_is_named": {"strain_%": [-1.0, 0.0, 1.0], "stress_GPa": [-5.02, 0.0, 4.75], "volume_change_per_unit_strain": 0.72, "lowest_form": {"change_in_formation_energy_meV": [40, 0, -39], "mean_distance_from_He_to_its_4_nearest_Si_Å": [1.94, 1.945, 1.949]}, "saddle": {"direction": ["[1 1 0]", null, "[1 -1 0]"], "change_in_formation_energy_meV": [16, 0, -99], "mean_distance_from_He_to_its_3_nearest_C_Å": [1.883, 1.884, 1.892]}, "barrier_eV": [1.539, 1.563, 1.503]}}, "run_times": ["r²SCAN relaxation and search for lower states of the perfect supercell, in the DFT code (256 atoms): 128 s on 8 vCPUs (AMD EPYC).", "r²SCAN relaxation and search for lower states, in the DFT code (257 atoms): 385 s on 8 vCPUs (AMD EPYC).", "r²SCAN relaxations and searches for lower states under strain of the perfect supercell, in the DFT code, 4 runs (256 atoms): 185 to 391 s each on 8 vCPUs (AMD EPYC).", "r²SCAN relaxations and searches for lower states under strain, in the DFT code (257 atoms): 4,523 s on 8 vCPUs (Intel Xeon).", "r²SCAN saddle search and search for lower states, in the DFT code (257 atoms): 914 s on 8 vCPUs (Intel Xeon).", "r²SCAN saddle searches and searches for lower states under strain, in the DFT code (257 atoms): 2,349 s on 8 vCPUs (Intel Xeon).", "HSE06 relaxation and search for lower states of the perfect supercell, in the DFT code (256 atoms): 32 s on one H200.", "HSE06 relaxation and search for lower states, in the DFT code (257 atoms): 30 s on one H100.", "HSE06 saddle search and search for lower states, in the DFT code (257 atoms): 37 s on one H100.", "PBEsol relaxation and search for lower states of the perfect supercell, in the DFT code (256 atoms): 73 s on 8 vCPUs (AMD EPYC).", "PBEsol relaxation and search for lower states, in the DFT code (257 atoms): 330 s on 8 vCPUs (Intel Xeon).", "PBEsol saddle search and search for lower states, in the DFT code (257 atoms): 368 s on 8 vCPUs (Intel Xeon)."]}